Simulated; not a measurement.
{"series": "Permittivity and gap: rutile TiO₂ with 1 Al for Ti and 1 interstitial H in 8 formula units, in the lowest arrangement found, as a (110) film under biaxial strain", "what_changes": "the strain", "about": "These values are gathered from the members' own records, and the series may have further members that aren't given here. A pair of members is compared in the methods that have both. The methods disagree on it if two put it in opposite orders, each by more than any stated margin, and it's otherwise too close to tell if one is within that margin. Signs are counted likewise. A percentage is null where the mean size is within the margin. Agreement between methods doesn't show that they're right.", "quantities": [{"quantity": "1000 over the static permittivity normal to the film", "methods_and_checks": ["DFT in VASP at 0 K, in small ordered cells, from structures that the learned potential PET-MAD proposed. Each functional has its own relaxations. A ferroelectric cell's permittivity is that of one frozen domain. So a dopant or strain that makes it more polar can lower it here, and yet raise it at room temperature, by bringing the Curie point nearer. No such permittivity has a check against measurements. Of the checks against measurements that bear on such cells, r²SCAN+rVV10 passed 1 and missed 4, as the members' records say. It missed the check of changes with doping and alloying. A doped cell is one arrangement in one shape of cell, either of which can decide the sign of a change. Undoped rutile TiO₂ is much too soft here. Its permittivity in r²SCAN+rVV10 is about 270 along a and 440 along c, against a measured 90 and 167 at room temperature, and 115 and 251 at 4 K (Samara and Peercy). So it probably turns polar too readily with strain or dopants. In PBEsol even the stress-free crystal distorts, by its vibration at (½, ½, ¼), which the real one doesn't."], "members": [{"member": "−2%", "note": "By formal charges, its ions' shifts give a polarisation in µC/cm² of 14.1 in r²SCAN+rVV10, 15.5 in PBEsol and 11.8 in the LDA. Its own record lists a doubt.", "r²SCAN+rVV10": 16.5, "PBEsol": 16.9, "LDA": 14.4}, {"member": "0%", "note": "By formal charges, its ions' shifts give a polarisation in µC/cm² of 10.6 in r²SCAN+rVV10, 11.9 in PBEsol and 8.9 in the LDA. Its own record lists a doubt.", "r²SCAN+rVV10": 11.0, "PBEsol": 10.4, "LDA": 6.5}, {"member": "+2%", "note": "By formal charges, its ions' shifts give a polarisation in µC/cm² of 15.6 in r²SCAN+rVV10, 20.1 in PBEsol and 16.1 in the LDA. Its own record lists a doubt.", "r²SCAN+rVV10": 9.6, "PBEsol": 9.6, "LDA": 12.3}], "agreement": {"margin": 0.4, "all methods": {"on_each_member's_sign": {"agree": 3, "disagree": 0}, "on_each_pair's_order": {"agree": 2, "disagree": 1}}, "PBEsol against r²SCAN+rVV10": {"on_each_member's_sign": {"agree": 3, "disagree": 0}, "on_each_pair's_order": {"agree": 3, "disagree": 0}, "mean_difference": -0.0667, "mean_absolute_difference_as_percent_of_the_mean_size": 2.7, "mean_absolute_difference_in_changes_between_members_as_percent_of_their_mean_size": 14.5}, "LDA against r²SCAN+rVV10": {"on_each_member's_sign": {"agree": 3, "disagree": 0}, "on_each_pair's_order": {"agree": 2, "disagree": 1}, "mean_difference": -1.3, "mean_absolute_difference_as_percent_of_the_mean_size": 25.1, "mean_absolute_difference_in_changes_between_members_as_percent_of_their_mean_size": 104.3}}}, {"quantity": "1000 over the mean static permittivity", "methods_and_checks": ["DFT in VASP at 0 K, in small ordered cells, from structures that the learned potential PET-MAD proposed. Each functional has its own relaxations. A ferroelectric cell's permittivity is that of one frozen domain. So a dopant or strain that makes it more polar can lower it here, and yet raise it at room temperature, by bringing the Curie point nearer. No such permittivity has a check against measurements. Of the checks against measurements that bear on such cells, r²SCAN+rVV10 passed 1 and missed 4, as the members' records say. It missed the check of changes with doping and alloying. A doped cell is one arrangement in one shape of cell, either of which can decide the sign of a change. Undoped rutile TiO₂ is much too soft here. Its permittivity in r²SCAN+rVV10 is about 270 along a and 440 along c, against a measured 90 and 167 at room temperature, and 115 and 251 at 4 K (Samara and Peercy). So it probably turns polar too readily with strain or dopants. In PBEsol even the stress-free crystal distorts, by its vibration at (½, ½, ¼), which the real one doesn't."], "members": [{"member": "−2%", "note": "By formal charges, its ions' shifts give a polarisation in µC/cm² of 14.1 in r²SCAN+rVV10, 15.5 in PBEsol and 11.8 in the LDA. Its own record lists a doubt.", "r²SCAN+rVV10": 19.3, "PBEsol": 18.4, "LDA": 17.8}, {"member": "0%", "note": "By formal charges, its ions' shifts give a polarisation in µC/cm² of 10.6 in r²SCAN+rVV10, 11.9 in PBEsol and 8.9 in the LDA. Its own record lists a doubt.", "r²SCAN+rVV10": 10.3, "PBEsol": 8.3, "LDA": 8.4}, {"member": "+2%", "note": "By formal charges, its ions' shifts give a polarisation in µC/cm² of 15.6 in r²SCAN+rVV10, 20.1 in PBEsol and 16.1 in the LDA. Its own record lists a doubt.", "PBEsol": 7.4, "LDA": 6.1}]}, {"quantity": "the permittivity between fields of ±1 MV/cm normal to the film", "methods_and_checks": ["DFT in VASP at 0 K, in small ordered cells, from structures that the learned potential PET-MAD proposed. Each functional has its own relaxations. Of the checks against measurements that bear on such cells, r²SCAN+rVV10 passed none and missed 1, as the members' records say. A doped cell is one arrangement in one shape of cell, either of which can decide the sign of a change."], "members": [{"member": "−2%", "note": "Its own record lists a doubt.", "r²SCAN+rVV10": 64.1, "PBEsol": 64.1, "LDA": 72.7}, {"member": "0%", "note": "The field switches it in r²SCAN+rVV10 and PBEsol. Its own record lists a doubt.", "r²SCAN+rVV10": 137.0, "PBEsol": 151.0, "LDA": 117.0}, {"member": "+2%", "note": "Its own record lists a doubt.", "r²SCAN+rVV10": 91.3, "PBEsol": 94.4, "LDA": 78.7}], "agreement": {"margin": 3.5, "all methods": {"on_each_member's_sign": {"agree": 3, "disagree": 0}, "on_each_pair's_order": {"agree": 3, "disagree": 0}}, "PBEsol against r²SCAN+rVV10": {"on_each_member's_sign": {"agree": 3, "disagree": 0}, "on_each_pair's_order": {"agree": 3, "disagree": 0}, "mean_difference": 5.7, "mean_absolute_difference_as_percent_of_the_mean_size": 5.8, "mean_absolute_difference_in_changes_between_members_as_percent_of_their_mean_size": 19.2}, "LDA against r²SCAN+rVV10": {"on_each_member's_sign": {"agree": 3, "disagree": 0}, "on_each_pair's_order": {"agree": 3, "disagree": 0}, "mean_difference": -8.0, "mean_absolute_difference_as_percent_of_the_mean_size": 14.1, "mean_absolute_difference_in_changes_between_members_as_percent_of_their_mean_size": 39.2}}}, {"quantity": "the gap, in eV", "methods_and_checks": ["DFT in VASP at 0 K, in small ordered cells, from structures that the learned potential PET-MAD proposed. Each functional has its own relaxations, but for the hybrids and any G₀W₀, which are on the r²SCAN+rVV10 structures. Of the checks against measurements that bear on such cells, HSE06 passed 1 and missed none, as the members' records say. A doped cell is one arrangement in one shape of cell, either of which can decide the sign of a change."], "members": [{"member": "−2%", "note": "Its own record lists a doubt.", "r²SCAN+rVV10": 2.64, "PBEsol": 2.28, "LDA": 2.29, "HSE06": 3.86, "dielectric-dependent hybrid": 3.67}, {"member": "0%", "note": "Its own record lists a doubt.", "r²SCAN+rVV10": 2.51, "PBEsol": 2.15, "LDA": 2.15, "HSE06": 3.72, "dielectric-dependent hybrid": 3.49}, {"member": "+2%", "note": "Its own record lists a doubt.", "r²SCAN+rVV10": 2.54, "PBEsol": 2.21, "LDA": 2.17, "HSE06": 3.73, "dielectric-dependent hybrid": 3.53}], "agreement": {"margin": 0.02, "all methods": {"on_each_member's_sign": {"agree": 3, "disagree": 0}, "on_each_pair's_order": {"agree": 2, "disagree": 0, "too_close_to_tell": 1}}, "PBEsol against r²SCAN+rVV10": {"on_each_member's_sign": {"agree": 3, "disagree": 0}, "on_each_pair's_order": {"agree": 3, "disagree": 0}, "mean_difference": -0.35, "mean_absolute_difference_as_percent_of_the_mean_size": 13.7, "mean_absolute_difference_in_changes_between_members_as_percent_of_their_mean_size": 23.1}, "LDA against r²SCAN+rVV10": {"on_each_member's_sign": {"agree": 3, "disagree": 0}, "on_each_pair's_order": {"agree": 2, "disagree": 0, "too_close_to_tell": 1}, "mean_difference": -0.36, "mean_absolute_difference_as_percent_of_the_mean_size": 14.0, "mean_absolute_difference_in_changes_between_members_as_percent_of_their_mean_size": 15.4}, "HSE06 against r²SCAN+rVV10": {"on_each_member's_sign": {"agree": 3, "disagree": 0}, "on_each_pair's_order": {"agree": 2, "disagree": 0, "too_close_to_tell": 1}, "mean_difference": 1.21, "mean_absolute_difference_as_percent_of_the_mean_size": 47.1, "mean_absolute_difference_in_changes_between_members_as_percent_of_their_mean_size": 23.1}, "dielectric-dependent hybrid against r²SCAN+rVV10": {"on_each_member's_sign": {"agree": 3, "disagree": 0}, "on_each_pair's_order": {"agree": 3, "disagree": 0}, "mean_difference": 1.0, "mean_absolute_difference_as_percent_of_the_mean_size": 39.0, "mean_absolute_difference_in_changes_between_members_as_percent_of_their_mean_size": 38.5}}}]}